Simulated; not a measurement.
{"series": "Ions by the loss of F from GeFX2, in the gas", "what_changes": "the ligand X", "about": "These values are gathered from the members' own records, and the series may have further members that aren't given here. A pair of members is compared in the methods that have both. The methods disagree on it if two put it in opposite orders, each by more than any stated margin, and it's otherwise too close to tell if one is within that margin. Signs are counted likewise. A percentage is null where the mean size is within the margin. Agreement between methods doesn't show that they're right.", "quantities": [{"quantity": "the threshold at 0 K of dissociative attachment, with the electron on what is lost, in eV", "methods_and_checks": ["A threshold is the least energy that an electron has to bring for the parts at rest, with no barrier or resonance calculated, and a negative one means that the step gives out energy. Single points in PySCF, in a triple-zeta basis with diffuse functions (quadruple zeta for CCSD(T)), on ωB97X-D3(BJ) structures, with a shared spin–orbit shift and, unless the value is vertical, zero-point energy. A member may never have been made. Each ion has the lowest form that any start reached. Other isomers weren't searched for, and may lie lower. Thresholds of attachment aren't checked against measurements."], "members": [{"member": "e⁻ + GeH2F → GeH2 + F⁻ (X = H)", "ωB97M-V": 0.81, "PBE0-D3(BJ)": 0.98, "r²SCAN-D4": 1.13, "B2GP-PLYP-D3(BJ)": 0.89, "CCSD(T)": 0.85}, {"member": "e⁻ + GeMe2F → GeMe2 + F⁻ (X = Me)", "note": "GeMe2 keeps 1 imaginary mode, of up to 65i cm⁻¹, which pushing the atoms that way didn't remove.", "ωB97M-V": 0.97, "PBE0-D3(BJ)": 1.13, "r²SCAN-D4": 1.27, "B2GP-PLYP-D3(BJ)": 1.02, "CCSD(T)": 1.01}, {"member": "e⁻ + GeFCl2 → GeCl2 + F⁻ (X = Cl)", "ωB97M-V": -0.23, "PBE0-D3(BJ)": -0.08, "r²SCAN-D4": 0.05, "B2GP-PLYP-D3(BJ)": -0.2, "CCSD(T)": -0.17}, {"member": "e⁻ + GeFBr2 → GeBr2 + F⁻ (X = Br)", "ωB97M-V": -0.1, "PBE0-D3(BJ)": 0.01, "r²SCAN-D4": 0.14, "B2GP-PLYP-D3(BJ)": -0.1, "CCSD(T)": -0.07}, {"member": "e⁻ + GeFI2 → GeI2 + F⁻ (X = I)", "ωB97M-V": 0.09, "PBE0-D3(BJ)": 0.18, "r²SCAN-D4": 0.31, "B2GP-PLYP-D3(BJ)": 0.07, "CCSD(T)": 0.1}, {"member": "e⁻ + GeF(NH2)2 → Ge(NH2)2 + F⁻ (X = NH2, amido)", "ωB97M-V": -0.12, "PBE0-D3(BJ)": 0.05, "r²SCAN-D4": 0.15, "B2GP-PLYP-D3(BJ)": -0.09, "CCSD(T)": -0.08}, {"member": "e⁻ + GeF(OH)2 → Ge(OH)2 + F⁻ (X = OH, hydroxo)", "ωB97M-V": -0.3, "PBE0-D3(BJ)": -0.11, "r²SCAN-D4": 0.01, "B2GP-PLYP-D3(BJ)": -0.26, "CCSD(T)": -0.24}], "agreement": {"margin": 0.05, "all methods": {"on_each_member's_sign": {"agree": 3, "disagree": 2, "too_close_to_tell": 2}, "on_each_pair's_order": {"agree": 19, "disagree": 0, "too_close_to_tell": 2}}, "PBE0-D3(BJ) against ωB97M-V": {"on_each_member's_sign": {"agree": 5, "disagree": 0, "too_close_to_tell": 2}, "on_each_pair's_order": {"agree": 19, "disagree": 0, "too_close_to_tell": 2}, "mean_difference": 0.149, "mean_absolute_difference_as_percent_of_the_mean_size": 39.7, "mean_absolute_difference_in_changes_between_members_as_percent_of_their_mean_size": 7.2}, "r²SCAN-D4 against ωB97M-V": {"on_each_member's_sign": {"agree": 3, "disagree": 2, "too_close_to_tell": 2}, "on_each_pair's_order": {"agree": 19, "disagree": 0, "too_close_to_tell": 2}, "mean_difference": 0.277, "mean_absolute_difference_as_percent_of_the_mean_size": 74.0, "mean_absolute_difference_in_changes_between_members_as_percent_of_their_mean_size": 7.7}, "B2GP-PLYP-D3(BJ) against ωB97M-V": {"on_each_member's_sign": {"agree": 7, "disagree": 0}, "on_each_pair's_order": {"agree": 20, "disagree": 0, "too_close_to_tell": 1}, "mean_difference": 0.03, "mean_absolute_difference_as_percent_of_the_mean_size": 9.5, "mean_absolute_difference_in_changes_between_members_as_percent_of_their_mean_size": 6.7}, "CCSD(T) against ωB97M-V": {"on_each_member's_sign": {"agree": 7, "disagree": 0}, "on_each_pair's_order": {"agree": 20, "disagree": 0, "too_close_to_tell": 1}, "mean_difference": 0.04, "mean_absolute_difference_as_percent_of_the_mean_size": 10.7, "mean_absolute_difference_in_changes_between_members_as_percent_of_their_mean_size": 3.4}}}, {"quantity": "the threshold at 0 K of dissociative ionisation, in eV", "methods_and_checks": ["A threshold is the least energy that an electron has to bring for the parts at rest, with no barrier or resonance calculated, and a negative one means that the step gives out energy. Single points in PySCF, in a triple-zeta basis with diffuse functions (quadruple zeta for CCSD(T)), on ωB97X-D3(BJ) structures, with a shared spin–orbit shift and, unless the value is vertical, zero-point energy. A member may never have been made. Each ion has the lowest form that any start reached. Other isomers weren't searched for, and may lie lower. The check that follows covers only the members that are marked as within it. On 16 measured thresholds of dissociative ionisation (of halomethanes, three hydrides and three carbonyls), ωB97M-V is off by a mean of 0.25 eV (2.1%), which passes the limit of 3% that was set beforehand, as do its trends."], "members": [{"member": "e⁻ + GeH2F → GeH2⁺ (as loosely held pieces) + F + 2 e⁻ (X = H)", "note": "GeH2⁺ has 2 stretched or broken Ge–H bonds (2.19 Å) and 1 new H–H contact at a bonding distance (0.77 Å). Without the long bonds, its pieces are Ge (Hirshfeld charge +0.82) and H2 (Hirshfeld charge +0.18). So this value isn't comparable with an intact ion's.", "ωB97M-V": 12.88, "PBE0-D3(BJ)": 13.0, "r²SCAN-D4": 13.32, "B2GP-PLYP-D3(BJ)": 12.98, "CCSD(T)": 13.08}, {"member": "e⁻ + GeMe2F → GeMe2⁺ + F + 2 e⁻ (X = Me)", "ωB97M-V": 12.14, "PBE0-D3(BJ)": 12.08, "r²SCAN-D4": 12.28, "B2GP-PLYP-D3(BJ)": 12.18, "CCSD(T)": 12.31}, {"member": "e⁻ + GeFCl2 → GeCl2⁺ + F + 2 e⁻ (X = Cl)", "ωB97M-V": 13.24, "PBE0-D3(BJ)": 13.17, "r²SCAN-D4": 13.33, "B2GP-PLYP-D3(BJ)": 13.24, "CCSD(T)": 13.33}, {"member": "e⁻ + GeFBr2 → GeBr2⁺ + F + 2 e⁻ (X = Br)", "ωB97M-V": 12.87, "PBE0-D3(BJ)": 12.77, "r²SCAN-D4": 12.94, "B2GP-PLYP-D3(BJ)": 12.83, "CCSD(T)": 12.93}, {"member": "e⁻ + GeFI2 → GeI2⁺ (rearranged) + F + 2 e⁻ (X = I)", "note": "GeI2⁺ has 1 new I–I contact at a bonding distance (3.13 Å). So this value isn't comparable with an intact ion's.", "ωB97M-V": 12.34, "PBE0-D3(BJ)": 12.22, "r²SCAN-D4": 12.44, "B2GP-PLYP-D3(BJ)": 12.26, "CCSD(T)": 12.38}, {"member": "e⁻ + GeF(NH2)2 → Ge(NH2)2⁺ + F + 2 e⁻ (X = NH2, amido)", "ωB97M-V": 11.9, "PBE0-D3(BJ)": 11.81, "r²SCAN-D4": 11.94, "B2GP-PLYP-D3(BJ)": 11.9, "CCSD(T)": 12.0}, {"member": "e⁻ + GeF(OH)2 → Ge(OH)2⁺ + F + 2 e⁻ (X = OH, hydroxo)", "ωB97M-V": 12.76, "PBE0-D3(BJ)": 12.69, "r²SCAN-D4": 12.81, "B2GP-PLYP-D3(BJ)": 12.78, "CCSD(T)": 12.88}], "agreement": {"margin": 0.05, "all methods": {"on_each_member's_sign": {"agree": 7, "disagree": 0}, "on_each_pair's_order": {"agree": 18, "disagree": 0, "too_close_to_tell": 3}}, "PBE0-D3(BJ) against ωB97M-V": {"on_each_member's_sign": {"agree": 7, "disagree": 0}, "on_each_pair's_order": {"agree": 20, "disagree": 0, "too_close_to_tell": 1}, "mean_difference": -0.0557, "mean_absolute_difference_as_percent_of_the_mean_size": 0.7, "mean_absolute_difference_in_changes_between_members_as_percent_of_their_mean_size": 13.6}, "r²SCAN-D4 against ωB97M-V": {"on_each_member's_sign": {"agree": 7, "disagree": 0}, "on_each_pair's_order": {"agree": 19, "disagree": 0, "too_close_to_tell": 2}, "mean_difference": 0.133, "mean_absolute_difference_as_percent_of_the_mean_size": 1.1, "mean_absolute_difference_in_changes_between_members_as_percent_of_their_mean_size": 23.4}, "B2GP-PLYP-D3(BJ) against ωB97M-V": {"on_each_member's_sign": {"agree": 7, "disagree": 0}, "on_each_pair's_order": {"agree": 19, "disagree": 0, "too_close_to_tell": 2}, "mean_difference": 0.00571, "mean_absolute_difference_as_percent_of_the_mean_size": 0.3, "mean_absolute_difference_in_changes_between_members_as_percent_of_their_mean_size": 11.9}, "CCSD(T) against ωB97M-V": {"on_each_member's_sign": {"agree": 7, "disagree": 0}, "on_each_pair's_order": {"agree": 19, "disagree": 0, "too_close_to_tell": 2}, "mean_difference": 0.111, "mean_absolute_difference_as_percent_of_the_mean_size": 0.9, "mean_absolute_difference_in_changes_between_members_as_percent_of_their_mean_size": 12.1}}}, {"quantity": "the threshold at 0 K of dissociative attachment, with the electron on what remains, in eV", "methods_and_checks": ["A threshold is the least energy that an electron has to bring for the parts at rest, with no barrier or resonance calculated, and a negative one means that the step gives out energy. Single points in PySCF, in a triple-zeta basis with diffuse functions (quadruple zeta for CCSD(T)), on ωB97X-D3(BJ) structures, with a shared spin–orbit shift and, unless the value is vertical, zero-point energy. A member may never have been made. Each ion has the lowest form that any start reached. Other isomers weren't searched for, and may lie lower. Thresholds of attachment aren't checked against measurements."], "members": [{"member": "e⁻ + GeH2F → GeH2⁻ + F (X = H)", "ωB97M-V": 3.13, "PBE0-D3(BJ)": 3.04, "r²SCAN-D4": 3.12, "B2GP-PLYP-D3(BJ)": 3.21, "CCSD(T)": 3.13}, {"member": "e⁻ + GeMe2F → GeMe2⁻ + F (X = Me)", "ωB97M-V": 3.84, "PBE0-D3(BJ)": 3.77, "r²SCAN-D4": 3.86, "B2GP-PLYP-D3(BJ)": 3.88, "CCSD(T)": 3.81}, {"member": "e⁻ + GeFCl2 → GeCl2⁻ + F (X = Cl)", "ωB97M-V": 1.69, "PBE0-D3(BJ)": 1.66, "r²SCAN-D4": 1.82, "B2GP-PLYP-D3(BJ)": 1.73, "CCSD(T)": 1.74}, {"member": "e⁻ + GeFBr2 → GeBr2⁻ + F (X = Br)", "ωB97M-V": 1.61, "PBE0-D3(BJ)": 1.58, "r²SCAN-D4": 1.74, "B2GP-PLYP-D3(BJ)": 1.65, "CCSD(T)": 1.63}, {"member": "e⁻ + GeFI2 → GeI2⁻ + F (X = I)", "ωB97M-V": 1.53, "PBE0-D3(BJ)": 1.5, "r²SCAN-D4": 1.66, "B2GP-PLYP-D3(BJ)": 1.59, "CCSD(T)": 1.55}, {"member": "e⁻ + GeF(OH)2 → Ge(OH)2⁻ + F (X = OH, hydroxo)", "ωB97M-V": 3.0, "PBE0-D3(BJ)": 2.97, "r²SCAN-D4": 3.12, "B2GP-PLYP-D3(BJ)": 3.06, "CCSD(T)": 3.05}], "agreement": {"margin": 0.05, "all methods": {"on_each_member's_sign": {"agree": 6, "disagree": 0}, "on_each_pair's_order": {"agree": 14, "disagree": 0, "too_close_to_tell": 1}}, "PBE0-D3(BJ) against ωB97M-V": {"on_each_member's_sign": {"agree": 6, "disagree": 0}, "on_each_pair's_order": {"agree": 15, "disagree": 0}, "mean_difference": -0.0467, "mean_absolute_difference_as_percent_of_the_mean_size": 1.9, "mean_absolute_difference_in_changes_between_members_as_percent_of_their_mean_size": 2.4}, "r²SCAN-D4 against ωB97M-V": {"on_each_member's_sign": {"agree": 6, "disagree": 0}, "on_each_pair's_order": {"agree": 14, "disagree": 0, "too_close_to_tell": 1}, "mean_difference": 0.0867, "mean_absolute_difference_as_percent_of_the_mean_size": 3.6, "mean_absolute_difference_in_changes_between_members_as_percent_of_their_mean_size": 6.0}, "B2GP-PLYP-D3(BJ) against ωB97M-V": {"on_each_member's_sign": {"agree": 6, "disagree": 0}, "on_each_pair's_order": {"agree": 15, "disagree": 0}, "mean_difference": 0.0533, "mean_absolute_difference_as_percent_of_the_mean_size": 2.2, "mean_absolute_difference_in_changes_between_members_as_percent_of_their_mean_size": 1.6}, "CCSD(T) against ωB97M-V": {"on_each_member's_sign": {"agree": 6, "disagree": 0}, "on_each_pair's_order": {"agree": 15, "disagree": 0}, "mean_difference": 0.0183, "mean_absolute_difference_as_percent_of_the_mean_size": 1.1, "mean_absolute_difference_in_changes_between_members_as_percent_of_their_mean_size": 3.2}}}]}